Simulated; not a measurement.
{"material": "amorphous SiO₂/largely crystalline HfO₂ with an oxide layer of Pa", "family": "dipole layers between amorphous silica and largely crystalline hafnia", "design": {"dopant": "Pa", "codopant": null, "share": 50}, "added_cations_1e14_per_cm2": {"Pa": 7.26}, "method": "Learned potentials made this structure. NEP89 quenched the two films, and PET-MAD relaxed them, and then, with every mass set to 25 u, melted the middle of the stack at 5000 K, held it at 3200 K for 4.5 ps, cooled it to 1400 K in 9 ps and then to 100 K, and relaxed it. r²SCAN at 500 eV (PAW, Γ point, dipole correction) then relaxed it for up to 12 steps, towards 0.12 eV/Å. Atoms tagged 0 stayed where the potentials put them, and those tagged 2 moved as one body. The undoped stacks' and crystalline oxides' values were calculated beforehand in the DFT code, with the same PAW files. A threshold shift is the vacuum step of a blank, which is the same stack with a layer of HfO₂, less this stack's.", "check_against_measurements": "This method missed its check: for six elements, differences between mean shifts were 0.32 V off, where 0.25 was allowed and predicting no change gives 0.44. That supports a large change's direction, and not its size. The other quantities are unchecked. No measured shift was compared for Pa.", "limits": "There is no silicon channel, gate metal or fixed charge, and the layer was put at the interface by hand. The potentials have no explicit long-range electrostatics. PET-MAD's energies favour large dipoles more than r²SCAN's do, so it probably exaggerates differences between layers. The slab's free faces can set its gap. The melt's height is fixed by an assumed volume for each oxide, which the added thickness mostly repeats.", "note": "This is one small glass. Its step scatters from glass to glass by 0.6 to 1.2 V, depending on the layer, so only the mean of many is a prediction. A state's shares are as the DFT code divides it among the atoms, and another division would give other shares.", "zero_of_the_shifts": "The blank only adds HfO₂ to HfO₂, which should shift nothing, yet its vacuum step lies 0.26 ± 0.05 V from that of the stack with no layer, for an unknown cause. So the zero of these shifts is unsure by about that much, and those from the blank were mostly more negative than the measured ones.", "threshold_shift_of_all_cells_V": {"mean": -0.263, "standard_error": 0.056, "cells": 127, "mean_from_the_stack_with_no_layer": 0.001}, "r2SCAN": {"vacuum_step_hafnia_less_silica_eV": -0.45, "slab_gap_eV": 1.886, "highest_filled_state_shares": {"O": 0.96, "Si": 0.0, "Hf": 0.04, "Pa": 0.0}, "lowest_empty_state_shares": {"O": 0.09, "Si": 0.0, "Hf": 0.0, "Pa": 0.91}, "threshold_shift_V": -0.901, "largest_force_left_eV_per_angstrom": 0.094, "dopants": {"Pa": {"effective_coordination_number": 4.92, "oxygen_bond_angstrom": 2.159, "share_of_its_oxygens_on_Si": 0.39, "share_of_its_oxygens_on_Hf": 0.42}}, "Si_O_Si_bridges": 41, "oxygens_on_one_Si": 14, "O_O_bonds": 0}, "structure_from_the_learned_potentials": {"cell_angstrom": [10.5, 10.5, 30.0], "elements": "O O O O Si O O Si O Si O Si O O O O O Si Si O O Si Si Si O Si O O O Si O O O Si Si O O O Si O Si O O Si O Si O O Si O O O O O Si O O O O O O Si O Si Si O O O Si O O Si O O Hf O O O O O Hf O Hf Hf O O O Hf Hf O Hf Hf O O Hf Hf O O O O O O O O O Hf O O Hf Hf O O O O O O O Hf O O O Hf Hf Hf O Hf Hf O O O Hf O O O Hf O O O Hf O Hf O Hf O Pa Pa O Pa Pa Pa O O O O O O Pa O O O O O O O O Pa O O O Pa O O", "tags": "1110101011001110101010100111111101010000011100000000000110011100111100011122121222121121222221111111221212212122121121211121112222122112211121221111111111111111111111111111", "positions_angstrom": [[1.881, 6.778, 9.849], [7.583, 7.99, 10.062], [6.556, 8.371, 15.546], [5.884, 2.443, 5.744], [9.76, 2.465, 10.78], [0.564, 1.267, 5.659], [7.791, 2.905, 20.919], [8.22, 1.629, 8.544], [9.276, 6.217, 9.448], [3.166, 5.942, 10.434], [4.979, 0.571, 7.51], [3.121, 4.092, 7.927], [1.348, 9.949, 16.908], [0.028, 8.629, 12.932], [2.581, 8.358, 12.34], [8.508, 2.124, 5.505], [8.467, 6.318, 11.861], [9.2, 8.319, 6.122], [1.697, 8.299, 9.267], [8.0, 7.351, 5.516], [5.489, 0.766, 10.158], [5.835, 0.018, 8.763], [7.515, 7.629, 11.66], [1.862, 1.843, 9.022], [3.276, 1.653, 5.876], [4.386, 8.065, 9.139], [8.442, 1.85, 10.083], [3.35, 4.774, 9.358], [9.571, 4.044, 10.654], [1.224, 9.201, 12.007], [4.322, 3.219, 15.099], [0.789, 9.05, 10.402], [7.012, 6.582, 7.793], [9.599, 5.623, 10.934], [3.934, 6.487, 6.414], [3.143, 9.057, 9.387], [9.583, 1.3, 7.741], [5.411, 6.386, 5.72], [4.66, 1.943, 6.694], [0.157, 7.94, 5.472], [6.974, 6.236, 6.191], [6.082, 7.118, 12.186], [3.134, 1.82, 9.985], [8.562, 2.727, 13.454], [1.915, 0.639, 7.93], [9.534, 1.0, 6.138], [1.792, 3.168, 8.059], [2.84, 7.321, 5.555], [8.152, 7.243, 8.753], [7.395, 0.229, 8.356], [2.162, 9.77, 5.669], [4.149, 7.168, 7.856], [7.429, 4.682, 5.873], [3.195, 5.057, 6.639], [1.643, 8.293, 6.052], [4.024, 1.27, 12.411], [4.416, 7.01, 10.357], [9.048, 9.944, 5.871], [7.467, 2.858, 7.786], [2.118, 2.856, 13.128], [0.432, 5.703, 11.922], [2.526, 1.257, 13.134], [4.41, 3.12, 7.783], [1.981, 0.748, 6.285], [4.453, 1.759, 10.896], [0.588, 1.916, 10.041], [5.663, 8.947, 8.883], [5.091, 3.203, 11.25], [7.337, 3.072, 6.178], [9.196, 7.953, 7.725], [1.437, 8.235, 7.649], [10.013, 8.046, 14.374], [3.921, 8.412, 20.881], [0.912, 5.928, 17.712], [2.244, 0.414, 24.1], [0.492, 6.813, 24.524], [1.578, 3.98, 15.833], [2.248, 9.661, 22.515], [3.509, 8.266, 15.444], [5.745, 9.668, 22.512], [9.244, 0.416, 24.098], [5.745, 7.141, 22.713], [8.576, 5.074, 20.491], [5.744, 0.418, 24.096], [8.81, 6.846, 19.922], [5.604, 9.888, 17.962], [5.744, 1.891, 22.706], [9.279, 8.771, 20.153], [7.496, 8.255, 22.996], [7.495, 4.373, 24.469], [5.744, 5.668, 24.1], [0.496, 3.001, 22.998], [3.996, 4.372, 24.472], [7.036, 3.48, 16.072], [5.523, 9.449, 20.22], [9.402, 2.099, 19.714], [5.792, 7.677, 19.027], [3.963, 3.175, 20.887], [6.768, 6.29, 17.139], [5.397, 0.915, 20.069], [0.495, 4.371, 24.469], [9.245, 7.136, 22.703], [8.926, 8.702, 18.071], [7.498, 6.815, 24.523], [9.759, 0.151, 19.38], [7.496, 3.005, 22.995], [2.245, 7.134, 22.709], [3.602, 5.713, 19.809], [3.994, 8.253, 23.0], [5.802, 2.823, 20.148], [7.495, 9.623, 24.471], [0.493, 9.62, 24.466], [5.082, 3.522, 18.293], [2.245, 1.884, 22.708], [0.611, 8.354, 20.821], [0.487, 2.865, 20.802], [3.993, 6.814, 24.528], [5.326, 5.757, 18.63], [9.246, 1.887, 22.708], [7.848, 0.076, 16.634], [6.658, 4.925, 19.888], [2.188, 4.141, 20.355], [3.994, 3.004, 22.997], [0.148, 3.987, 17.374], [7.389, 8.954, 20.796], [9.886, 10.374, 17.216], [2.244, 5.664, 24.101], [5.744, 4.419, 22.514], [3.994, 1.564, 24.524], [3.996, 9.622, 24.473], [3.397, 3.553, 16.927], [7.494, 1.565, 24.521], [9.242, 9.664, 22.512], [0.695, 7.031, 14.88], [6.977, 8.373, 17.49], [9.246, 4.413, 22.512], [0.495, 1.562, 24.527], [10.069, 1.964, 17.615], [2.299, 7.33, 20.165], [9.356, 5.076, 16.353], [9.244, 5.667, 24.095], [2.662, 8.031, 18.316], [0.496, 8.25, 22.995], [2.247, 4.413, 22.516], [1.156, 4.797, 13.719], [7.656, 5.336, 15.283], [8.043, 1.399, 14.244], [6.35, 1.626, 17.036], [3.416, 10.244, 16.384], [7.227, 9.896, 14.325], [5.462, 0.562, 15.455], [1.535, 0.276, 12.308], [3.296, 5.418, 11.96], [7.455, 2.027, 18.688], [1.083, 5.742, 20.466], [3.904, 5.525, 17.05], [2.188, 6.89, 16.563], [2.695, 0.67, 14.627], [9.632, 9.342, 15.292], [1.969, 3.546, 18.405], [9.425, 4.078, 19.036], [3.692, 1.544, 17.304], [5.613, 5.627, 14.264], [9.533, 2.053, 12.315], [5.233, 9.326, 13.395], [4.9, 3.888, 13.273], [7.853, 8.986, 12.485], [9.593, 3.864, 14.069], [2.89, 5.765, 14.363], [4.318, 7.542, 13.283], [7.189, 3.608, 13.234], [8.696, 7.078, 14.415]]}, "structure_after_r2SCAN": {"cell_angstrom": [10.5, 10.5, 30.0], "elements": "O O O O Si O O Si O Si O Si O O O O O Si Si O O Si Si Si O Si O O O Si O O O Si Si O O O Si O Si O O Si O Si O O Si O O O O O Si O O O O O O Si O Si Si O O O Si O O Si O O Hf O O O O O Hf O Hf Hf O O O Hf Hf O Hf Hf O O Hf Hf O O O O O O O O O Hf O O Hf Hf O O O O O O O Hf O O O Hf Hf Hf O Hf Hf O O O Hf O O O Hf O O O Hf O Hf O Hf O Pa Pa O Pa Pa Pa O O O O O O Pa O O O O O O O O Pa O O O Pa O O", "tags": "1110101011001110101010100111111101010000011100000000000110011100111100011122121222121121222221111111221212212122121121211121112222122112211121221111111111111111111111111111", "positions_angstrom": [[1.91, 6.769, 9.846], [7.59, 7.99, 10.061], [6.518, 8.41, 15.441], [5.884, 2.443, 5.744], [9.778, 2.475, 10.741], [0.564, 1.267, 5.659], [7.914, 2.941, 20.827], [8.22, 1.629, 8.544], [9.292, 6.227, 9.418], [3.198, 5.935, 10.428], [4.979, 0.571, 7.51], [3.121, 4.092, 7.927], [1.378, 10.009, 16.81], [0.06, 8.59, 12.902], [2.614, 8.345, 12.328], [8.508, 2.124, 5.505], [8.466, 6.29, 11.823], [9.2, 8.319, 6.122], [1.711, 8.291, 9.26], [8.0, 7.351, 5.516], [5.477, 0.721, 10.18], [5.835, 0.018, 8.763], [7.547, 7.633, 11.658], [1.862, 1.843, 9.022], [3.276, 1.653, 5.876], [4.398, 8.062, 9.136], [8.444, 1.85, 10.088], [3.369, 4.763, 9.359], [9.603, 4.048, 10.558], [1.254, 9.178, 11.987], [4.274, 3.236, 14.964], [0.797, 9.031, 10.393], [7.012, 6.582, 7.793], [9.608, 5.618, 10.89], [3.934, 6.487, 6.414], [3.154, 9.052, 9.388], [9.583, 1.3, 7.741], [5.411, 6.386, 5.72], [4.66, 1.943, 6.694], [0.157, 7.94, 5.472], [6.974, 6.236, 6.191], [6.108, 7.149, 12.191], [3.145, 1.827, 9.964], [8.605, 2.75, 13.407], [1.915, 0.639, 7.93], [9.534, 1.0, 6.138], [1.792, 3.168, 8.059], [2.84, 7.321, 5.555], [8.152, 7.243, 8.753], [7.395, 0.229, 8.356], [2.162, 9.77, 5.669], [4.149, 7.168, 7.856], [7.429, 4.682, 5.873], [3.195, 5.057, 6.639], [1.643, 8.293, 6.052], [4.003, 1.404, 12.4], [4.442, 7.008, 10.358], [9.048, 9.944, 5.871], [7.467, 2.858, 7.786], [2.003, 2.865, 13.09], [0.431, 5.701, 11.886], [2.494, 1.293, 13.118], [4.41, 3.12, 7.783], [1.981, 0.748, 6.285], [4.464, 1.775, 10.856], [0.599, 1.893, 10.034], [5.675, 8.946, 8.869], [5.172, 3.197, 11.151], [7.337, 3.072, 6.178], [9.196, 7.953, 7.725], [1.437, 8.235, 7.649], [10.001, 8.011, 14.329], [4.03, 8.455, 20.767], [0.964, 5.966, 17.651], [2.366, 0.447, 23.996], [0.613, 6.845, 24.42], [1.625, 4.106, 15.747], [2.369, 9.694, 22.412], [3.512, 8.331, 15.382], [5.867, 9.701, 22.408], [9.365, 0.448, 23.994], [5.866, 7.174, 22.609], [8.678, 5.128, 20.42], [5.866, 0.451, 23.992], [8.948, 6.867, 19.786], [5.639, 9.884, 17.856], [5.866, 1.924, 22.602], [9.381, 8.791, 20.049], [7.617, 8.288, 22.892], [7.617, 4.405, 24.365], [5.866, 5.7, 23.997], [0.618, 3.033, 22.894], [4.117, 4.404, 24.369], [7.028, 3.464, 15.953], [5.643, 9.473, 20.141], [9.502, 2.132, 19.648], [5.902, 7.686, 18.95], [4.074, 3.196, 20.776], [6.795, 6.322, 17.005], [5.578, 0.95, 19.92], [0.616, 4.403, 24.365], [9.367, 7.169, 22.599], [8.952, 8.75, 17.974], [7.619, 6.848, 24.419], [9.838, 0.181, 19.265], [7.617, 3.037, 22.891], [2.366, 7.166, 22.606], [3.712, 5.751, 19.716], [4.115, 8.286, 22.896], [5.917, 2.871, 20.088], [7.616, 9.655, 24.367], [0.615, 9.653, 24.363], [5.17, 3.532, 18.183], [2.366, 1.916, 22.604], [0.722, 8.392, 20.702], [0.612, 2.88, 20.702], [4.114, 6.846, 24.424], [5.406, 5.774, 18.553], [9.367, 1.919, 22.604], [7.878, 0.117, 16.524], [6.765, 4.948, 19.767], [2.289, 4.164, 20.267], [4.116, 3.037, 22.894], [0.193, 4.032, 17.308], [7.503, 8.959, 20.702], [9.916, 10.427, 17.128], [2.366, 5.697, 23.997], [5.866, 4.452, 22.41], [4.116, 1.596, 24.42], [4.118, 9.654, 24.369], [3.468, 3.575, 16.849], [7.615, 1.598, 24.418], [9.364, 9.697, 22.409], [0.654, 6.963, 14.848], [7.022, 8.382, 17.385], [9.367, 4.446, 22.408], [0.616, 1.594, 24.423], [10.142, 2.004, 17.505], [2.401, 7.371, 20.076], [9.327, 5.095, 16.358], [9.366, 5.699, 23.991], [2.736, 8.066, 18.179], [0.617, 8.282, 22.891], [2.368, 4.445, 22.413], [1.205, 4.844, 13.674], [7.687, 5.31, 15.222], [8.106, 1.4, 14.16], [6.393, 1.645, 17.024], [3.459, 10.259, 16.348], [7.222, 9.95, 14.286], [5.531, 0.595, 15.395], [1.556, 0.262, 12.283], [3.351, 5.369, 11.946], [7.577, 2.087, 18.581], [1.21, 5.772, 20.384], [3.954, 5.538, 16.975], [2.242, 6.879, 16.482], [2.701, 0.721, 14.606], [9.617, 9.314, 15.227], [2.044, 3.575, 18.297], [9.561, 4.114, 18.996], [3.809, 1.557, 17.21], [5.613, 5.578, 14.148], [9.614, 2.118, 12.289], [5.232, 9.371, 13.305], [4.964, 3.869, 13.168], [7.906, 8.986, 12.485], [9.577, 3.907, 14.068], [2.897, 5.906, 14.319], [4.373, 7.578, 13.299], [7.209, 3.582, 13.135], [8.675, 7.059, 14.349]]}, "run_times": ["melt and quench of 2 cells with the learned potential PET-MAD, 64 runs (172 atoms): 2,159 to 5,336 s each on 4 vCPUs (AMD EPYC, Intel Xeon).", "r²SCAN relaxation, 128 runs (172 atoms): 265 to 5,356 s each on 16 vCPUs (AMD EPYC, Intel Xeon).", "HSE06 single point, 4 runs (172 atoms): 489 to 1,378 s each on 16 vCPUs (AMD EPYC, Intel Xeon)."]}